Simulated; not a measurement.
{"formula": "Sc", "space_group": "P6_3/mmc", "property": "sound speeds, the Debye temperature, and rough estimates of the thermal conductivity", "method": {"name": "Christoffel's equation for sound, starting from the crystal as relaxed in optB86b-vdW", "program": "VASP 6.6.1", "run_in": "optB86b-vdW", "by_quantity": ["Debye temperature, longitudinal speed of sound, transverse speed of sound: optB86b-vdW, from the elastic constants"], "in_general": "The elastic constants, from strained cells in the ground state's own method, give the speeds and the Debye temperature. Cahill's model gives the conductivity of a glass, and Slack's formula a rough one for the crystal, with no scattering calculated and the anharmonicity guessed from Poisson's ratio. In our test on 51 measured crystals, with r²SCAN's elastic constants, Slack's was typically off by a factor of 2.6, either way. The ground state's own program gives the stresses. Our own scripts fit the elastic constants to them, and apply the published formulas."}, "values": {"longitudinal_sound_speed_of_a_polycrystal_in_km/s": 5.71, "shear_sound_speed_of_a_polycrystal_in_km/s": 3.28, "Debye_mean_of_the_sound_speeds_in_km/s": 3.64, "highest_sound_speed_in_any_direction_in_km/s": 5.81, "lowest_sound_speed_in_any_direction_in_km/s": 3.17, "acoustic_impedance_of_a_polycrystal_in_MRayl": 17.9, "Debye_temperature_from_the_elastic_constants_in_K": 376, "least_lattice_thermal_conductivity_at_300_K_by_Cahill's_model_in_W/(m_K)": 0.75, "lattice_thermal_conductivity_at_300_K_by_Slack's_formula_in_W/(m_K)": null}, "structure": {"cell": {"a": 3.288, "c": 5.095}, "sites": [["Sc", "2c", "1/3", "2/3", 0.25]], "relaxed_in": "optB86b-vdW", "starting_structure": "a measured one from the Crystallography Open Database"}, "notes_on_the_results": {"notes": ["Sound, from the elastic constants by VASP's optB86b-vdW: in a polycrystal 5.71 km/s lengthwise and 3.28 in shear, from a bulk modulus of 57.1 GPa, a shear modulus of 33.6 GPa and a density of 3.13 g/cm³. Its acoustic impedance is 17.9 MRayl.", "The three waves' speeds in km/s are 5.80, 3.25 and 3.17 along a; 5.81, 3.17 and 3.17 along c. Over all directions they range from 3.17 to 5.81.", "Debye temperature: 376 K, from a mean speed of 3.64 km/s, which is over the single crystal's directions and weights the slowest waves most.", "Cahill's model gives 0.75 W/(m K) at 300 K for the conductivity that its lattice would have as a glass, which is roughly the least that it could have.", "In optB86b-vdW it is a metal, whose electrons carry and scatter heat, so Slack's estimate is left out."]}, "run_times": {"this_calculation": ["The learned potential PET-OMat, finite-difference Hessian to precondition DFT's relaxation, 4 runs (2 atoms): 1 to 9 s each on 4 vCPUs (AMD EPYC), summing to 19 s.", "VASP, optB86b-vdW relaxation in a fixed cell for the elastic constants, 4 runs (2 atoms, 10,000 k-points): from 71 s (1 step) to 8.9 min (3 steps) on 16 vCPUs (Intel Xeon), summing to 19 min.", "Together these used 5.1 vCPU-hours."]}}